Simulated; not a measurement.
{"formula": "Hf3ZrS8", "space_group": "R-3m", "property": "point defect", "of": {"defect": "interstitial Hf"}, "method": {"name": "HSE06 supercell at one k-point, with the atoms held where r²SCAN+rVV10 left them after a search in PBEsol, and corrected for its size", "program": "VASP 6.6.1, with our DFT code for the band gap and the permittivities, and pydefect 0.10.1 for the correction"}, "notes": ["Charges from +4 to −2 were calculated, in a supercell of 48 atoms whose images lie 10.3 Å apart. There, at one mean-value k-point, away from Γ, VASP relaxed 21 defect structures with PBEsol, and then, with r²SCAN+rVV10, the best at each charge that the defect held. A relaxation stops, often at its first step in the second functional, once it is predicted to gain under 4 meV more in the first or 8 meV in the second, and that gain is counted. One that runs out of steps may have up to 50 meV left. The size correction (after Kumagai and Oba) uses a static permittivity of 5 to 38 by axis.", "VASP then ran HSE06 on seven of the defect's structures and on the perfect cell, with the atoms held. Those are the states that were stable in r²SCAN or might become so, with any other spin that lay lowest in PBEsol but that neither of the two could hold, and the hybrid hasn't tested any other charge. The valence-band top is the perfect cell's highest level, moved by r²SCAN's step from its k-point to the true top, and the gap of 1.7 eV is HSE06's by our DFT code. These values leave out spin–orbit coupling, which hardly changes the ground state's gap.", "Where Hf has a partly filled d or f shell, its levels are less sure, since its structures and spins come from semilocal functionals, and a hybrid too can misplace such a shell.", "Each charge's spin was chosen at a k-point that splits degenerate levels, and in PBEsol unless another came close there, so a higher one may be the true one. Only its likeliest places were calculated, so a lower one may have been missed. Only the nearest neighbours are listed, so longer bonds may be left out.", "The remaining notes are on the crystal's structure and ground state.", "The gap in r²SCAN+rVV10 is typically 20 to 30% too narrow, by our tests."], "caution": "Some of these results are doubtful; see the notes after them.", "values": {"host_band_gap_eV": 1.7, "stable_charges": [4, 3, 1, 0], "further_charges_may_be_stable": true, "transition_levels": [{"charges": "+4/+3", "above_valence_band_eV": null, "below_conduction_band_eV": null}, {"charges": "+3/+1", "above_valence_band_eV": null, "below_conduction_band_eV": null}, {"charges": "+1/0", "above_valence_band_eV": 1.59, "below_conduction_band_eV": 0.11}]}, "structure": {"cell": {"a": 7.289, "c": 18.011}, "sites": [["Hf", "9d", 0.5, 0, 0.5], ["Zr", "3b", 0, 0, 0.5], ["S", "6c", 0, 0, 0.2463], ["S", "18h", 0.1653, 0.8347, 0.0868]], "relaxed_in": "r²SCAN+rVV10", "starting_structure": "a calculated one from the Alexandria database"}, "ground_state": {"method": "r²SCAN+rVV10", "program": "our DFT code", "energy_above_hull_meV_per_atom": 8, "magnetic_order": "none"}, "notes_on_the_results": {"notes": ["A carrier that is widely spread in r²SCAN isn't shown to be localised in the hybrid. In so small a cell its exchange with itself and the size correction then make its level too deep, so that isn't settled.", "As the Fermi level rises through the gap, the defect's charge goes from +4 to +3, then +1, then 0. (+4/+3) isn't settled, and came out 1.05 eV above the valence-band top and 0.65 eV below the conduction-band bottom. (+3/+1) isn't settled, and came out 1.41 eV above the valence-band top and 0.30 eV below the conduction-band bottom. It takes more than one electron at once, but there the charge +2 lies 0.00 eV higher, so near that a negative U isn't shown. (+1/0) lies 1.59 eV above the valence-band top and 0.11 eV below the conduction-band bottom. No negative state was found to be stable in the gap (though the crossing (0/−1) lies only 0.01 eV inside the conduction band).", "Counting from the valence-band top, the study from r²SCAN+rVV10's energies, in the same gap, has (+4/+3) at 1.19 eV; (+3/+2) at 1.19 eV; (+2/+1) at 1.37 eV; (+1/0) at 1.52 eV; (0/−1) at 1.65 eV. Not all of that study's levels are settled.", "At a charge of +4, it has 6 S at 2.55 Å. At a charge of +3, with one unpaired electron and 77% of the atoms' spin on two Zr and three Hf, it has 6 S at 2.55 Å. At a charge of +1, with one unpaired electron and 43% of the atoms' spin on two Hf, it has 6 S at 2.58 Å. At a charge of 0, with two unpaired electrons and 41% of the atoms' spin on two Hf, it has 6 S at 2.58 Å.", "In r²SCAN another spin lay about as low at a charge of +1. The hybrid may not have been run with that spin, so such a charge may be more stable than it seems here."], "on_the_method": {"known_error": "This sort of defect wasn't checked systematically, but donors' levels deeper than 0.1 eV were 0.3 eV from measured ones on average, and anion vacancies' 0.5 eV."}}, "run_times": {"this_property": ["Our DFT code, r²SCAN single point, 2 runs (12 atoms): 9 s (50 k-points) and 12 s (5×5×5 k-mesh) on 4 vCPUs (AMD EPYC).", "Our DFT code, r²SCAN single point with band energies, 2 runs (12 atoms, 50 k-points): 11 s (bands at 11 k-points) and 16 s (bands at 33 k-points) on 4 vCPUs (AMD EPYC).", "Our DFT code, HSE06 single point with band energies (12 atoms, 4×4×4 k-mesh, bands at 1 k-point): 67 s on 16 vCPUs (AMD EPYC).", "Our DFT code, r²SCAN single point with band energies (12 atoms, 4×4×4 k-mesh, bands at 4 k-points): 7 s on 4 vCPUs (AMD EPYC).", "Our DFT code, r²SCAN DFPT Γ-point phonons, permittivity and Born charges with their ground state (12 atoms, 108 k-points, 6×6×6 k-mesh for the density and further k-points of its own for the field's response): 78 s on 16 vCPUs (AMD EPYC).", "pydefect, finite-size charge corrections, 30 runs: 2 to 3 s each on 4 vCPUs (AMD EPYC), summing to 83 s.", "Its runs, timed or not, include those on the perfect crystal, and the semilocal search for the defect's structures."]}}